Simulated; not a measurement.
{"formula": "Ag2FeI4", "space_group": "I-42m", "property": "magnetic ground state among collinear orders", "method": {"name": "r²SCAN+U+rVV10 (U = 2.5 eV on Fe)", "program": "dft", "known_error": "On oxides and halides with a U in our tests, it told rightly whether a magnet has a net moment or is an antiferromagnet in 158 of 184, missed measured ordered moments by 0.3 μB on average, and gave an order to 10 of 11 that really have none. Its competing phases and elements may have used any of our builds. Put on one zero, their energies agreed within 0.13 meV per atom in nine of ten, but about one magnetic run in fifty ended in another state."}, "notes": ["The moments are spins alone, and a site's is that within a sphere whose radius is about 0.4 of its atom's shortest bond.", "The values with spin–orbit coupling rest on a further run, with no atom moved and the spins started along c. All the others leave it out.", "In our tests on five chlorides and bromides, the gap in r²SCAN with a U was up to 1.5 eV too narrow.", "With spin–orbit coupling a gap in r²SCAN+U+rVV10 is usually too narrow, so it needn't be nearer the real one than the gap without."], "caution": "Some of these results are doubtful; see the notes after them.", "structure": {"cell": {"a": 6.346, "c": 12.406}, "sites": [["Ag", "4d", 0, 0.5, 0.25], ["Fe", "2a", 0, 0, 0], ["I", "8i", 0.2527, 0.2527, 0.1128]], "relaxed_in": "r²SCAN+U+rVV10 (U = 2.5 eV on Fe)", "starting_structure": "a calculated one, made by putting other elements into a structure from the Materials Project or the Crystallography Open Database and relaxing it with the learned potential PET-OMat"}, "values": {"magnetic_order": "antiferromagnetic", "kind_of_order_is_decided_in_this_method": true, "net_moment_μB_per_formula_unit": 0.0, "site_moments_μB": {"Fe": [3.6, -3.6]}, "with_spin_orbit": {"sizes_of_spin_moments_μB": {"Fe": 3.59}}, "without_it_on_the_same_k_points": {"sizes_of_spin_moments_μB": {"Fe": 3.6}}, "list_of_orders": [{"order": "the ground state's order (spins opposed in half of the Fe–Fe pairs at 6.35 Å and half at 7.66 Å)", "energy_meV_per_magnetic_atom": -1.4}, {"order": "spins opposed in none of the Fe–Fe pairs at 6.35 Å and all at 7.66 Å", "energy_meV_per_magnetic_atom": -1.3}, {"order": "spins opposed in all of the Fe–Fe pairs at 6.35 Å and half at 7.66 Å", "energy_meV_per_magnetic_atom": -0.6}, {"order": "parallel spins", "energy_meV_per_magnetic_atom": 0}]}, "ground_state": {"method": "r²SCAN+U+rVV10", "program": "dft", "energy_above_hull_meV_per_atom": 30}, "notes_on_the_results": {"notes": ["By their coarse meshes of k-points, the list's energies can be several meV off.", "Spins are opposed in half of the Fe–Fe pairs at 6.35 Å and in half at 7.66 Å. The spins form alternating (101) layers, 5.6 Å apart. With its spins parallel, the net moment is 4.00 μB per formula unit, which counts the spin outside the spheres too.", "This is the lowest state found from five collinear starts. The list's distances and energies, per Fe, are from rougher runs with fewer k-points, on the structure relaxed from parallel spins. With the full k-points, and relaxed only where that promised a gain, this state lies 1.4 meV per Fe below parallel spins. Relaxing this order promised next to no gain, so its structure is the one to which the parallel start relaxed. The list leaves out the state without moments, which lies at +4301.", "The electrons with a U may settle in several states, and this is the lowest that a search found in this cell."]}}